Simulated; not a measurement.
{"formula": "PbB4O7", "space_group": "Pmn2_1", "property": "relaxed structure and ground state", "method": {"name": "PBE0", "program": "dft", "in_general": "The crystal is relaxed with density functional theory in a plane-wave PAW code, using PBE0, a hybrid functional with a quarter of exact exchange, with spin. DFT starts from a learned potential's guess (PET-MAD or PET-OMat) where that lies near the starting structure, and from the starting structure too where the guess goes far. A few collinear magnetic orders are tried wherever a moment survives, and the relaxation keeps the starting symmetry unless such an order lowers it. All this is at 0 K, for perfectly ordered crystals, without zero-point energy, spin–orbit coupling, a Hubbard U or long-range dispersion forces. Here r²SCAN relaxes each crystal first and searches its magnetic orders. PBE0 then relaxes it again on a coarser k-mesh, and its energy is corrected to the usual mesh by the change that r²SCAN shows between the two. In HSE06, where we tested it, that leaves an error of about 2 meV per atom in an insulator, and up to 20 in a metal. Where both functionals give a crystal no moments and a gap of over 0.15 eV, and r²SCAN shows that the coarser mesh displaces its structure, that is corrected in the same way.", "caveats": ["Spin–orbit coupling, which is left out, may narrow this gap. In our tests on 186 insulators with lead, pooled over methods from PBE and r²SCAN to hybrids and G₀W₀, it took 0.3 eV off the gap in the median, and up to 1.4."]}, "structure": {"cell": {"a": 10.861, "b": 4.455, "c": 4.244}, "sites": [["Pb", "2a", 0, 0.1954, 0], ["B", "4b", 0.1223, 0.6746, 0.4877], ["B", "4b", 0.2485, 0.824, 0.9602], ["O", "2a", 0, 0.7623, 0.3805], ["O", "4b", 0.1369, 0.7326, 0.8185], ["O", "4b", 0.1452, 0.3617, 0.4155], ["O", "4b", 0.2186, 0.8731, 0.3137]], "relaxed_in": "PBE0", "starting_structure": "a measured one from the Crystallography Open Database", "before_relaxation": {"space_group": "Pmn2_1", "cell": {"a": 10.86, "b": 4.463, "c": 4.251}, "sites": [["Pb", "2a", 0, 0.1984, 0], ["B", "4b", 0.1224, 0.675, 0.4932], ["B", "4b", 0.2479, 0.82, 0.9652], ["O", "2a", 0, 0.765, 0.3842], ["O", "4b", 0.1361, 0.73, 0.8252], ["O", "4b", 0.1448, 0.362, 0.4182], ["O", "4b", 0.2195, 0.872, 0.3182]]}}, "values": {"volume_Å3_per_atom": 8.56, "density_g_per_cm3": 5.86, "formation_energy_eV_per_atom": -2.331, "band_gap_eV": 6.34, "least_direct_gap_eV": 7.02, "magnetic_order": "none"}, "measured": ["Measured at 293 K: a = 10.860 Å, b = 4.463 Å and c = 4.251 Å (Corker and Glazer, Acta Crystallographica B, 1996; COD 2101476). The relaxed volume is 0.3% smaller. In the measured cell, the relaxed fractional coordinates put every atom within 0.03 Å of its measured place."], "notes_on_the_results": {"notes": ["Relaxed PbB₄O₇: space group Pmn2_1, 24 atoms in the primitive cell, 8.56 Å³ per atom, 5.86 g/cm³", "Neighbours: Pb has 12 O at 2.48 to 3.08 Å [3 more O at 3.17 to 3.26 Å]. B1 and B2 have 4 O at 1.41 to 1.56 Å. O1 and O3 have 2 B at 1.43 to 1.46 Å (131 to 132° apart) and 1 Pb at 2.48 to 2.52 Å. O2 has 2 B at 1.41 and 1.44 Å (124° apart) and 2 Pb at 2.66 and 2.92 Å. O4 has 3 B (1 at 1.53, 1 at 1.55 and 1 at 1.56 Å). The shortest Pb–B distance is 3.17 Å.", "Formation energy: −2.331 eV per atom, from fcc Pb (space group Fm-3m), α-rhombohedral B (space group R-3m) and O₂ molecules.", "Magnetism: no moments.", "r²SCAN had relaxed the crystal to 8.57 Å³ per atom.", "Band gap (PBE0): 6.34 eV, indirect, from the zone-boundary point k = (0, 0.5, 0) to Γ. The least direct gap is 7.02 eV, at Γ. Spin–orbit coupling, which is left out, may narrow this gap. In our tests on 186 insulators with lead, pooled over methods from PBE and r²SCAN to hybrids and G₀W₀, it took 0.3 eV off the gap in the median, and up to 1.4. On this structure r²SCAN's gap is 4.79 eV, and its least direct gap is 5.45 eV. Here k is in the reciprocal axes of the conventional cell."]}, "run_times": {"this_calculation": ["r²SCAN single point, 4 runs (24 atoms): from 16 s (18 k-points) to 54 s (196 k-points) on 4 vCPUs (AMD EPYC), summing to 2.0 min.", "r²SCAN relaxation (24 atoms, 60 k-points, 5 steps): 7 s on 16 vCPUs (AMD EPYC).", "PBE0 relaxation (24 atoms, 18 k-points, 5 steps): 41 s on 16 vCPUs (Intel Xeon).", "r²SCAN single point with band energies (24 atoms, 60 k-points, bands at 87 k-points): 12 s on 16 vCPUs (AMD EPYC).", "r²SCAN single point with band energies (24 atoms, 60 k-points, bands at 25 k-points): 26 s on 4 vCPUs (AMD EPYC).", "PBE0 single point with band energies (24 atoms, 36 k-points, bands at 3 k-points): 74 s on 16 vCPUs (AMD EPYC).", "Together these used 46 vCPU-minutes."]}}